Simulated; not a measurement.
{"formula": "KNaTeO3·3H2O", "space_group": "P31c", "property": "large polarons", "method": {"name": "r²SCAN, by Fröhlich's model and Feynman's solution of it, from the band masses, the Born charges and the vibrations at Γ", "program": "dft", "known_error": "In our tests on six simple semiconductors and halides, the electrons' coupling lay within 20% of the value that follows from measurements in five (listed by Devreese, arXiv:cond-mat/0004497) and was half of it in CuCl (whose measured phonon we took from memory), and holes, edges of d or f bands and compounds of Pb, Bi or Po weren't tested."}, "notes": ["Spin–orbit coupling is left out. Where an edge is made of the levels of Te, other than s levels, it can change that carrier's mass severalfold, and the other values change with the mass.", "Masses are in electron masses, at the polar phonons' energy from each band edge, and α is the Fröhlich coupling. The model leaves out short-range forces, which can trap a carrier whatever its α.", "Here k is in the reciprocal vectors of the cell that is given.", "The remaining notes are on the crystal's structure and ground state.", "The gap in r²SCAN is typically 20 to 30% too narrow, by our tests."], "values": {"electron_frohlich_coupling": 4.62, "electron_polaron_binding_meV": 233, "electron_polaron_mass_m_e": 4.8, "hole_frohlich_coupling": 9.41, "hole_polaron_binding_meV": null, "hole_polaron_mass_m_e": null, "mean_longitudinal_polar_phonon_meV": 47}, "structure": {"cell": {"a": 6.518, "c": 8.863}, "sites": [["K", "2b", "1/3", "2/3", 0], ["Na", "2b", "1/3", "2/3", 0.4283], ["H", "6c", 0.0232, 0.4319, 0.707], ["H", "6c", 0.0565, 0.6829, 0.6971], ["Te", "2a", 0, 0, 0.4694], ["O", "6c", 0.0049, 0.5491, 0.2648], ["O", "6c", 0.0937, 0.2888, 0.5657]], "relaxed_in": "r²SCAN", "starting_structure": "a measured one from the Crystallography Open Database"}, "ground_state": {"method": "r²SCAN", "program": "dft", "energy_above_hull_meV_per_atom": 0, "magnetic_order": "none"}, "notes_on_the_results": {"notes": ["ε∞ is 2.62 and ε₀ is 5.71, and 1/ε∞ − 1/ε₀, as a mean over directions, is 0.207. The longitudinal polar modes that screen most lie between 14 and 113 meV. One mean stands for them only roughly.", "Electrons, at M: the conductivity mass is 1.4, and α uses ⟨√m⟩² = 1.4. Summed over the polar modes, α is 4.62, and with a mean phonon of 47 meV the length √(ħ/2mω) is 7.6 Å. The polaron is bound by 233 meV, and its mass is 4.8.", "Holes, at a point near k = (0.64, −0.32, 0.08): the conductivity mass is 4.1, and α uses ⟨√m⟩² = 5.7. Summed over the polar modes, α is 9.41, and with a mean phonon of 48 meV the length √(ħ/2mω) is 3.7 Å. The polaron is bound by 584 meV, and its mass is 650. With the band's anisotropy, the coupling adds to the polaron's mass, to first order, as α = 14.15 would in a round band. By direction and band, the masses run from about 1.5 to 19 or more, so one mass stands for them only roughly. The polaron's binding and mass count as no value, since so strongly coupled a carrier may well trap itself and hop, which a large polaron's model doesn't describe. At M the valence bands are within 0.02 eV of this edge, which a parabola with that conductivity mass wouldn't be, so the holes' values are rough.", "Each band within 0.12 eV of an edge is calculated out to 0.4 Å⁻¹ from it, and interpolated smoothly between the calculated directions. The conductivity mass is from the carriers' mean squared speed in those bands, by Boltzmann's weights. Their kT is set to two fifths of the phonons' energy, so that a parabolic band's current would be carried at that energy.", "For the coupling and the range of masses, a band is taken as a parabola in each direction, which understates α and the polaron's mass where it flattens further out. Where it doesn't reach the phonons' energy, the parabola is fitted where it comes nearest to that, and is rough. In the coupling, a split-off band counts by its Boltzmann factor at 300 K, or is left out if it's over 0.04 eV away and flat in some direction. A polaron's mass is the conductivity mass times the factor that Feynman's whole solution gives for the ellipsoid that best fits its band."]}, "run_times": {"this_property": ["r²SCAN DFPT Γ-point phonons, permittivity and Born charges with their ground state (30 atoms, 24 k-points, further k-points of its own for the field's response): 41 s on 16 vCPUs (Intel Xeon).", "r²SCAN single point with band energies, 2 runs (30 atoms, 24 k-points): 29 s (bands at 98 k-points) and 55 s (bands at 393 k-points) on 16 vCPUs (Intel Xeon).", "r²SCAN single point with band energies (30 atoms, 24 k-points, bands at 1 k-point): 13 s on 4 vCPUs (Intel Xeon).", "Together these used 34 vCPU-minutes."]}}